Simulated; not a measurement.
{"formula": "W4Rh5Zn", "space_group": "P4/mmm", "property": "Bader charges", "method": {"name": "r²SCAN, with Bader's analysis of the density", "program": "our DFT code", "known_error": "In our tests on over 100 crystals, our DFT code's and VASP's mean charges of an element differed by 0.01 e in the median, and by about 0.3 e at most, in perchlorates, where our DFT code's match a calculation with all the electrons."}, "notes": ["Sites are numbered by element in the order of the structure's list, and are given only where an element's atoms differ by 0.05 e or more.", "A Bader charge is not an oxidation state: in a salt it's usually smaller, and in an alloy it also counts how the atoms share the space.", "Our own script averages the atoms' charges, and gives any maximum of the density on a bond between two like atoms of a non-metal or metalloid to those atoms.", "Electrons between the atoms, as in an electride, count as an atom's unless the density has a maximum there.", "The values leave out spin–orbit coupling."], "values": {"mean_charges_e": {"W": 0.74, "Rh": -0.66, "Zn": 0.35}, "charges_of_unlike_sites_e": {"W1": 0.7, "W2": 0.77, "Rh1": -0.7, "Rh2": -0.7, "Rh3": -0.6}, "mean_basin_volumes_Å3": {"W": 13.9, "Rh": 15.4, "Zn": 11.0}}, "structure": {"cell": {"a": 2.761, "c": 18.854}, "sites": [["W", "2g", 0, 0, 0.103], ["W", "2g", 0, 0, 0.3089], ["Rh", "1c", 0.5, 0.5, 0], ["Rh", "2h", 0.5, 0.5, 0.2052], ["Rh", "2h", 0.5, 0.5, 0.4061], ["Zn", "1b", 0, 0, 0.5]], "relaxed_in": "r²SCAN", "starting_structure": "a calculated one from the Alexandria database"}, "ground_state": {"method": "r²SCAN", "program": "our DFT code", "energy_above_hull_meV_per_atom": 30, "magnetic_order": "none"}, "run_times": {"this_property": ["Our DFT code, r²SCAN single point with Bader charges (10 atoms, 676 k-points): 30 s on 4 vCPUs (AMD EPYC)."]}}